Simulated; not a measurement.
{"formula": "W4Ni2C", "space_group": "Fd-3m", "property": "barrier to an atom's migration", "of": {"atom": "W", "mechanism": "interstitial", "path": "the easiest"}, "method": {"name": "a search for hops in the learned potential PET-MAD, which gave no path to be calculated in r²SCAN", "program": "UPET 0.3.1 and ASE 3.30", "known_error": "For self-interstitials in our tests, plain r²SCAN was within 0.06 eV of the measured barrier in four pure metals, and 0.8 eV above it in platinum."}, "notes": ["The search ran in the learned potential PET-MAD, in a supercell of 112 atoms that repeats every 11.2 Å, with the crystal's lattice held. The interstitial and its saddles were then relaxed again in a cell of 224 atoms (15.9 Å), whose energies are given.", "Within one search, any second potential only recalculates the energies, with no atom moved, and its figures aren't given here.", "The values leave out spin–orbit coupling."], "values": {"barrier_eV": null}, "structure": {"origin_choice": 2, "cell": {"a": 11.246}, "sites": [["W", "16c", 0, 0, 0], ["W", "48f", 0.4339, 0.125, 0.125], ["Ni", "32e", 0.208, 0.208, 0.208], ["C", "16d", 0.5, 0.5, 0.5]], "relaxed_in": "r²SCAN", "starting_structure": "a calculated one from the Materials Project"}, "ground_state": {"method": "r²SCAN", "program": "dft", "energy_above_hull_meV_per_atom": 2, "magnetic_order": "none"}, "notes_on_the_results": {"notes": ["No barrier is given, since in the learned potential PET-MAD the extra W takes a site of Ni and pushes that atom out, which would then move on in its place.", "The interstitial can rest in several forms. The lowest turned up only along one of the paths, and is at (0.04, 0.21, 0.04), with 3 Ni at 2.64 Å, 3 C at 3.40 Å and 9 W at 2.53 to 2.84 Å (2 atoms of Ni have moved up to 3.1 Å). Form A, which is 0.61 eV higher, is at (0.13, 0.12, 0.62), with 4 C at 2.27 Å, 4 Ni at 3.18 to 3.25 Å and 6 W at 2.51 Å. Form B, which is 3.83 eV higher, is at (0.13, 0.13, 0.12), with 4 Ni at 2.19 Å and 4 W at 2.51 Å.", "Energies are counted from the interstitial's lowest form. The interstitial's lowest hops are one from form B to form B, in which 2 atoms move together, by 2.43 and 2.43 Å, with its saddle at 4.36 eV in the smaller cell; one from form A to form B, in which 2 atoms move, but not in step, by 3.47 and 2.14 Å, at 4.37 eV; one from form A to form B, in which 2 atoms move, but not in step, by 4.03 and 2.14 Å, at 4.47 eV; one from form A to form A, of 4.86 Å along ⟨111⟩, at 4.48 eV; one from form A to form A, in which 2 atoms move together, by 4.02 and 2.14 Å, at 4.49 eV. A saddle that is given only for the smaller cell couldn't be followed into the larger. Of 6 candidate hops, 5 were followed to a saddle.", "As the potential relaxes them, without DFT, the hops that it followed to a saddle cross the crystal in all three directions at 4.36 eV, which fails a check and may be far off. That figure doesn't count as a value. Halfway along, and roughly relaxed by the potential in the smaller cell, one hop whose saddle wasn't reached lies at 3.02 eV (though its saddle is probably over 3.82). The search broke down there, so that is no result. Every barrier, place, length and energy here, but the perfect crystal's, comes from structures that the learned potential relaxed and DFT didn't."]}, "run_times": {"this_property": ["The learned potential PET-MAD, relaxations and nudged elastic bands for an interstitial's hops, then single points of the smaller cell in PET-OMat (113 atoms, at least 5 paths, minima and saddles relaxed again with 225 atoms): 3.7 h on 16 vCPUs (AMD EPYC)."]}}